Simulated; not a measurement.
{"formula": "ZrTa2Al4", "space_group": "I4/mmm", "property": "phonon-limited electrical resistivity", "method": {"name": "Harmonic phonons and their coupling to the electrons by linear response in r²SCAN, without spin–orbit coupling, and then the Boltzmann equation, whose result our own script scales to the converged plasma energy", "program": "dft", "known_error": "In our tests it gave 0.35 to 1.6 times the measured resistivities of 37 compounds, and typically 0.85 times."}, "notes": ["The mesh of phonons stands for a supercell 16 Å wide. The electrons' smearing of 0.4 eV, with which the phonons were calculated, can hide a weak charge-density wave. For the sums over the Fermi surface, the phonons and their coupling were interpolated onto a much denser mesh.", "The resistivity that is given without an axis is the inverse of the conductivity's mean over directions, the mean free path is a mean too, and the plasma energy a root mean square.", "Spin–orbit coupling is left out, which may matter with Ta.", "In our tests on 20 superconductors, λ in r²SCAN was typically 1.5 times the value inferred from experiment."], "caution": "Some of these results are doubtful; see the notes after them.", "structure": {"cell": {"a": 6.721, "c": 5.399}, "sites": [["Zr", "2a", 0, 0, 0], ["Ta", "4d", 0, 0.5, 0.25], ["Al", "8h", 0.3047, 0.3047, 0]], "relaxed_in": "r²SCAN", "starting_structure": "a calculated one from the Alexandria database"}, "values": {"resistivity_300K_microohm_cm": 38, "resistivity_by_axis_300K_microohm_cm": {"a": 40, "c": 33}, "resistivity_rise_300K_percent_per_K": 0.37, "resistivity_77K_microohm_cm": 5.5, "resistivity_of_8nm_wire_along_best_of_three_axes_300K_microohm_cm": null, "current_weighted_mean_free_path_300K_nm": 15, "drude_lifetime_300K_fs": 27, "electronic_thermal_conductivity_by_wiedemann_franz_300K_W_per_m_K": 20, "plasma_energy_eV": 2.2, "plasma_energy_by_axis_eV": {"a": 2.1, "c": 2.3}, "root_mean_square_fermi_speed_1e6_m_per_s": 0.39, "states_of_both_spins_at_fermi_level_per_eV_per_atom": 0.2, "electron_phonon_coupling_lambda": 0.17, "transport_electron_phonon_coupling": 0.17, "phonon_energy_below_which_half_of_the_transport_coupling_lies_meV": 16, "phonon_energy_below_which_half_of_the_resistivity_at_77K_lies_meV": 14}, "ground_state": {"method": "r²SCAN", "program": "dft", "energy_above_hull_meV_per_atom": 28, "magnetic_order": "none"}, "notes_on_the_results": {"notes": ["The density of states is averaged over much less than 0.1 eV, and a mean over that range differs from it.", "In μΩ cm, the resistivity is 1207 times the transport coupling, λ_tr, over the square of the plasma energy in eV, times 0.94 for how fully 300 K excites the phonons, and times 0.91 for the rest: the current favours the states that scatter least, and the bands change within kT of the Fermi level. The rise with temperature and the value at 77 K are by Ziman's formula, which at 77 K lay 10 to 80% above the full Boltzmann equation in our tests.", "A square wire 8 nm wide along c, the best of three directions at right angles, would have 69.9 μΩ cm, if its walls scatter every electron diffusely. That isn't converged, so it isn't among the values.", "The mean free path isn't scaled to the converged plasma energy, and its convergence with the mesh for the Fermi surface wasn't checked. With an eighth of the points on the mesh for the Fermi surface, the resistivity comes out 13% higher, and changes by up to 15% along single directions, and the wire's differs by 43%. That is usually mostly the coarser mesh's own error, and no error bar. The density of states on the mesh for the Fermi surface is 4% above the converged one, so λ is probably about as much too high. The figure that is given for the states at the Fermi level is the converged one, and not the mesh's. The phonons' own mesh wasn't refined. The phonons were calculated directly at none of the wavevectors that would double the primitive cell, so an instability there could be missed."]}, "run_times": {"this_property": ["r²SCAN single point, 2 runs (7 atoms): 5 s (96 k-points) and 11 s (9×9×9 k-mesh) on 4 vCPUs (AMD EPYC).", "r²SCAN relaxation (7 atoms, 7×7×7 k-mesh, 2 steps): 8 s on 4 vCPUs (AMD EPYC).", "r²SCAN DFPT electron–phonon coupling with its ground state, Boltzmann resistivity and Eliashberg equations (7 atoms, 6×6×6 k-mesh, 3×3×3 q-mesh, 16×16×16 fine k- and q-mesh): 13 min on 60 vCPUs (AMD EPYC).", "Together these used 13 vCPU-hours."]}}